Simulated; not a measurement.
{"formula": "La5SnBi4", "space_group": "I4/m", "property": "optical response and colour of a metal", "method": {"name": "r²SCAN+rVV10", "program": "dft", "known_error": "In our tests on 21 metals, its reflectance near 633 nm missed the measured one by 4 percentage points in the median, but by 19 to 28 in copper, TiN and AuAl₂, and in an earlier test by 38 in VN."}, "notes": ["The spectrum is that of independent particles, without local fields or spin–orbit coupling. The free electrons' damping isn't calculated, but taken as 0.1 eV. The transitions between bands are smeared by 0.1 eV, and their lifetimes, which would smooth peaks and dips, are left out.", "A reflectance is a flat surface's at normal incidence, and the colour is that of its mirror reflection in daylight. They and ε are means over polarisations. The film is free-standing and has that mean ε, and the sunlight is AM1.5G. The sphere is far smaller than the wavelength, and a value for a range is a mean over photon energy. The dip is the lowest clear local minimum from 390 to 750 nm, and its place is only rough.", "r²SCAN+rVV10 misplaces the f levels of La, so the transitions from or to them are unreliable.", "The lowest plasmon is taken as the first energy at which ε₁ rises through zero with an ε₂ under 2, or under 5 if that zero is sharp. The strongest peak of energy loss can lie far higher. Over 8 eV ε₁ often grazes zero, so the plasmon can be many eV wide, and another zero could have counted. Its energy hasn't been tested against measurement."], "values": {"unscreened_plasma_energy_of_free_electrons_eV": 2.44, "least_unscreened_plasma_energy_over_polarisations_eV": 2.23, "polarisation_of_plasmon_and_onset": "along c", "lowest_plasmon_eV": 9.55, "interband_onset_eV": null, "reflectance_percent": {"450 nm": 37, "550 nm": 33, "633 nm": 34, "650 nm": 34}, "permittivity_at_633_nm": {"ε1": 6.4, "ε2": 9.0}, "dip_in_reflectance": {"wavelength_nm": 560, "reflectance_percent": 33}, "interband_ε2": {"0.5 eV": 21, "0.75 eV": 15, "1 eV": 14, "1.25 eV": 11, "1.5 eV": 9.4, "2 eV": 8.8, "3 eV": 11, "5 eV": 9.8}, "colour_CIELAB": {"L*": 65, "a*": 2, "b*": -4, "C*": 4}, "sunlight_absorbed_by_an_opaque_piece_percent": 61, "daylight_through_a_10_nm_film_percent": 43, "width_of_hyperbolic_range_eV": 0.0, "absorption_of_a_small_sphere_in_water_um2_per_um3": {"400 to 700 nm": 13, "700 to 1350 nm": 8.2}, "mean_interband_ε2_from_800_to_2500_nm": 13}, "structure": {"cell": {"a": 10.458, "c": 6.6}, "sites": [["La", "2a", 0, 0, 0], ["La", "8h", 0.201, 0.3997, 0], ["Sn", "2b", 0, 0, 0.5], ["Bi", "8h", 0.0988, 0.6996, 0]], "relaxed_in": "r²SCAN+rVV10", "starting_structure": "a calculated one from the Alexandria database"}, "ground_state": {"method": "r²SCAN+rVV10", "program": "dft", "energy_above_hull_meV_per_atom": 59, "magnetic_order": "none"}, "notes_on_the_results": {"notes": ["The free electrons' plasma energy is 2.44 eV (2.2 across c and 2.8 along c). The plasmon is given for light polarised along c, where the crystal conducts best. That polarisation's ε₁ first rises through zero at 0.76 eV, but with an ε₂ of 17 that is too damped to count as a plasmon. The lowest zero that is sharp, or has little loss, is the plasmon at 9.55 eV.", "Up to 8 eV, the mean ε₂ of the transitions between bands has a local peak of 12 at 3.5 eV. For light polarised along c, the ε₂ of the transitions between bands is already over 1 at 0.3 eV, the lowest energy that is looked at, so no onset is given. A clear window, in which it stays under 1 just above the plasmon, is looked for only where the plasmon lies under 5 eV.", "The absorption of a small sphere of it in water has no strong, clear peak between 0.5 and 5 eV, but rises to 53 μm² per μm³ by 5 eV. The sphere's plasmon needs ε₁ near −3.5 and a small ε₂.", "From 4.69 eV to 4.77 eV, ε₁ is negative for one polarisation and positive for another. But to count as hyperbolic it has to be larger in size than ε₂ in both, and no such range is 0.05 eV wide. Within that stretch it comes nearest at 4.71 eV, where ε is 0.19 + 11i across c and −0.26 + 11i along c."]}, "run_times": {"this_property": ["r²SCAN+rVV10 single point with independent-particle optics (10 atoms, 180 k-points, 90-point k-mesh for the optics, 221 bands, k·p interpolation between the k-points): 5.0 min on 4 vCPUs (Intel Xeon)."]}}